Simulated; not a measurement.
{"formula": "KLiAg2Cl4", "space_group": "I222", "property": "Bader charges", "method": {"name": "r²SCAN+rVV10, with Bader's analysis of the density", "program": "our DFT code", "known_error": "In our tests on over 100 crystals, our DFT code's and VASP's mean charges of an element differed by 0.01 e in the median, and by about 0.3 e at most, in perchlorates, where our DFT code's match a calculation with all the electrons."}, "notes": ["A Bader charge is not an oxidation state: in a salt it's usually smaller, and in an alloy it also counts how the atoms share the space.", "Our own script averages the atoms' charges, and gives any maximum of the density on a bond between two like atoms of a non-metal or metalloid to those atoms.", "The remaining notes are on the crystal's structure and ground state.", "r²SCAN+rVV10 puts Cu's and Ag's filled d levels too high, so such a compound's gap is typically 1 to 2 eV too narrow, and can close."], "structure": {"cell": {"a": 6.857, "b": 7.061, "c": 7.634}, "sites": [["K", "2a", 0, 0, 0], ["Li", "2c", 0, 0, 0.5], ["Ag", "4j", 0, 0.5, 0.1913], ["Cl", "8k", 0.2042, 0.2024, 0.341]], "relaxed_in": "r²SCAN+rVV10", "starting_structure": "a calculated one from the Alexandria database"}, "values": {"mean_charges_e": {"K": 0.86, "Li": 0.9, "Ag": 0.55, "Cl": -0.72}, "mean_basin_volumes_Å3": {"K": 20.0, "Li": 3.5, "Ag": 21.4, "Cl": 29.7}}, "ground_state": {"method": "r²SCAN+rVV10", "program": "our DFT code", "energy_above_hull_meV_per_atom": 24, "magnetic_order": "none"}, "run_times": {"this_property": ["Our DFT code, r²SCAN+rVV10 single point with Bader charges (8 atoms, 6×6×6 k-mesh): 23 s on 4 vCPUs (Intel Xeon)."]}}